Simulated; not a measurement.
{"formula": "C4H6Cl2CuN2O2", "space_group": "Pc", "property": "electric field gradients and quadrupole couplings", "method": {"name": "r²SCAN+rVV10", "program": "dft", "known_error": "In our tests on 74 crystals, none a known magnet or with a U, 83 quadrupole couplings lay typically 10% from the measured ones, but small ones can be far off, and in four salts with nearly degenerate d orbitals Fe's Mössbauer splittings were mostly 1.6 to 3 times too large."}, "notes": ["The gradients are for atoms at rest. Vzz is the tensor's principal value of largest size. A coupling is the size of eQVzz/h, for the isotope's tabulated quadrupole moment Q (Stone, IAEA, INDC(NDS)-0833, 2021). A site's number counts its element's sites in the structure's order.", "The gradients are those of the magnetic state, whose order, uneven filling of the orbitals or slight distortion can give a site a gradient or an asymmetry that the structure's symmetry forbids. Where it makes a site's atoms differ, the largest is given. An NQR line leaves out the hyperfine field of that order, which would split it.", "Our tests had no ²H, and no ¹⁴N in a molecule. Where water or a CH₃, NH₃ or NH₄ group turns, a measured coupling is an average, and can be far smaller.", "The remaining notes are on the crystal's structure and ground state.", "r²SCAN binds monovalent Cu in oxides too weakly against divalent Cu and the metal, by about 0.1 eV for each Cu atom in our test against measurement. So it makes Cu₂O unstable against CuO and Cu, though the real one is stable. r²SCAN binds monovalent Cu in halides too weakly against divalent Cu and the metal, by 0.3 to 0.5 eV for each Cu atom in our tests against measurement. So it makes the real CuCl, CuBr and CuI unstable, and halides with less Cu too stable.", "Without a U, the gap in r²SCAN+rVV10 of a compound with moments on an open d shell can be several times too narrow.", "r²SCAN+rVV10 can choose the wrong magnetic order, or give one to a crystal that really has none."], "caution": "Some of these results are doubtful; see the notes after them.", "values": {"sites": {"Cu": {"Vzz_1e21_V_per_m2": -9.41, "asymmetry": 0.24, "Vzz_axis": "at 86° to its shortest bond (to O)", "isotope": "63Cu", "quadrupole_coupling_size_MHz": 50.1, "highest_NQR_line_MHz": 25.3}, "C1": {"Vzz_1e21_V_per_m2": 4.66, "asymmetry": 0.7}, "C2": {"Vzz_1e21_V_per_m2": 2.18, "asymmetry": 0.77}, "C3": {"Vzz_1e21_V_per_m2": 2.04, "asymmetry": 0.36}, "C4": {"Vzz_1e21_V_per_m2": 4.31, "asymmetry": 0.97}, "O1": {"Vzz_1e21_V_per_m2": -13.6, "asymmetry": 0.61, "isotope": "17O", "quadrupole_coupling_size_MHz": 8.43, "highest_NQR_line_MHz": 2.38}, "O2": {"Vzz_1e21_V_per_m2": -12.6, "asymmetry": 0.74, "isotope": "17O", "quadrupole_coupling_size_MHz": 7.8, "highest_NQR_line_MHz": 2.15}, "N1": {"Vzz_1e21_V_per_m2": -4.52, "asymmetry": 0.75, "isotope": "14N", "quadrupole_coupling_size_MHz": 2.24, "highest_NQR_line_MHz": 2.1}, "N2": {"Vzz_1e21_V_per_m2": -3.83, "asymmetry": 0.62, "isotope": "14N", "quadrupole_coupling_size_MHz": 1.9, "highest_NQR_line_MHz": 1.72}, "H1": {"Vzz_1e21_V_per_m2": 2.76, "asymmetry": 0.14, "isotope": "2H", "quadrupole_coupling_size_MHz": 0.191, "highest_NQR_line_MHz": 0.15}, "H2": {"Vzz_1e21_V_per_m2": 2.64, "asymmetry": 0.06, "isotope": "2H", "quadrupole_coupling_size_MHz": 0.183, "highest_NQR_line_MHz": 0.14}, "H3": {"Vzz_1e21_V_per_m2": 2.9, "asymmetry": 0.06, "isotope": "2H", "quadrupole_coupling_size_MHz": 0.2, "highest_NQR_line_MHz": 0.153}, "H4": {"Vzz_1e21_V_per_m2": 2.89, "asymmetry": 0.16, "isotope": "2H", "quadrupole_coupling_size_MHz": 0.2, "highest_NQR_line_MHz": 0.158}, "H5": {"Vzz_1e21_V_per_m2": 2.71, "asymmetry": 0.06, "isotope": "2H", "quadrupole_coupling_size_MHz": 0.187, "highest_NQR_line_MHz": 0.143}, "H6": {"Vzz_1e21_V_per_m2": 3.93, "asymmetry": 0.11, "isotope": "2H", "quadrupole_coupling_size_MHz": 0.272, "highest_NQR_line_MHz": 0.211}, "Cl1": {"Vzz_1e21_V_per_m2": 13.2, "asymmetry": 0.06, "isotope": "35Cl", "quadrupole_coupling_size_MHz": 26.2, "highest_NQR_line_MHz": 13.1}, "Cl2": {"Vzz_1e21_V_per_m2": 12.6, "asymmetry": 0.54, "isotope": "35Cl", "quadrupole_coupling_size_MHz": 24.8, "highest_NQR_line_MHz": 13.0}}}, "structure": {"cell": {"a": 9.477, "b": 3.724, "c": 11.87, "beta": 121.13}, "sites": [["Cu", "2a", -0.0005, 0.1833, 0.0009], ["C", "2a", 0.2884, -0.0047, 0.9818], ["C", "2a", 0.3541, 0.291, 0.177], ["C", "2a", 0.4528, 0.0748, 0.5255], ["C", "2a", 0.5674, 0.0373, 0.1502], ["O", "2a", 0.0579, 0.1205, 0.656], ["O", "2a", 0.3185, 0.4707, 0.2466], ["N", "2a", 0.2394, 0.1606, 0.0554], ["N", "2a", 0.5173, 0.2159, 0.2211], ["H", "2a", 0.1504, 0.2957, 0.6888], ["H", "2a", 0.1914, 0.0892, 0.3848], ["H", "2a", 0.4884, 0.2157, 0.4646], ["H", "2a", 0.6031, 0.3137, 0.3126], ["H", "2a", 0.6988, -0.0064, 0.1965], ["H", "2a", 0.9662, 0.2364, 0.6563], ["Cl", "2a", 0.7527, 0.2724, 0.9811], ["Cl", "2a", 0.9365, 0.4481, 0.3325]], "relaxed_in": "r²SCAN+rVV10", "starting_structure": "a measured one from the Crystallography Open Database"}, "ground_state": {"method": "r²SCAN+rVV10", "program": "dft", "energy_above_hull_meV_per_atom": 159, "magnetic_order": "ferromagnetic", "kind_of_order_is_decided_in_this_method": false}, "notes_on_the_results": {"notes": ["By Löwdin's projections, Cu's d orbitals hold 9.37 electrons, and dxy + dx²−y² − (dxz + dyz)/2 − dz² is −0.55, with z along the axis of Vzz. These counts move charge from anions to cations, so they compare only between sites with like neighbours, and to about 0.03 electron. A positive imbalance makes Vzz more positive, but uneven p orbitals, which aren't counted, often outweigh it.", "Where the asymmetry is near 1, Vzz's sign and axis say little.", "The remaining notes are on the crystal's structure and ground state.", "The magnetic order is undecided, since the lowest states are too close to rank with confidence.", "The gap depends on the order: in r²SCAN+rVV10 and on the same k-points, another state, with opposed spins and no net moment, has a gap that is 0.05 eV wider."]}, "run_times": {"this_property": ["r²SCAN+rVV10 single point with electric field gradients (34 atoms, 128 k-points, spin-polarised): 40 s on 16 vCPUs (AMD EPYC).", "r²SCAN+rVV10 single point (34 atoms, 128 k-points, spin-polarised): 36 s on 16 vCPUs (AMD EPYC).", "Together these used 20 vCPU-minutes."]}}